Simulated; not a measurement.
{"film": "amorphous Ga–Zn oxide (Ga:Zn = 1:1)", "defect": "an oxygen vacancy", "series": "Oxygen vacancies in amorphous Ga–Zn oxide (Ga:Zn = 1:1), from site to site", "method": "Plane-wave PAW DFT in our DFT code, at the one k-point (¼, ¼, ¼) and at the film's own fixed lattice. r²SCAN found the structures, with the middle of a smooth cutoff at 330 eV in the searches and then at 540 eV. HSE06, DD-PBE0 and HISS are single points at those structures, at 510 eV. DD-PBE0 has 1/ε∞ = 0.306 of exact exchange, by the film's calculated ε∞, and HISS is a double range-separated hybrid. An even number of electrons was relaxed without spin, and then tested for a lower magnetic state in r²SCAN, but in the hybrids only at saddles with a narrow gap. \"HSE06, relaxed\" is no single point, but has each structure converged again in HSE06. At each charge DFT relaxed starting structures about the site, and for a full shell that stayed there a learned potential proposed more. The lowest form at the site was taken, which needn't be the lowest in the cell. Where hops were searched, it then settled, step by step, into any lower minimum that it reaches with its electrons kept, either over less than 0.2 eV or, if that minimum is no hop away, by a way no higher than its lowest hop. Values are for the settled form unless they say otherwise. A vacancy lies at that O site of the perfect film which is left over when all O are matched to those by the least movement, so it can move while trapped electrons stay on some of the same metals. An ionised one often settles at another site, and its main level then includes that move. Annealing, which wasn't done, would let an ionised one find lower sites and the glass close up further about it, and so raise its levels. A formation energy has the Fermi level at the conduction edge, counts O from ½O₂ and H from ½H₂ at rest, and has Kumagai and Oba's correction for a charge's images. A level (q/q′) is the Fermi level at which those charges tie. Levels are counted from the same method's conduction edge in the perfect cell, with its atoms at rest, so a negative one is in the gap and a positive one in the band. That edge is at Γ, from a 2×2×2 mesh. Electrons that spread over more than a quarter of the atoms are the band's, and give no value. Atoms' shares and charges, lengths and harmonic wavenumbers are r²SCAN's. A free energy adds the ideal gas and three modes for each atom that comes or goes, and no other change in the film's vibrations or edges. To see whether the glass itself had relaxed, each full shell's form was undone, with any missing O put back in the best of up to 25 holes. A form one hop away wasn't, and may include such a gain. It's the end of one of the lowest few hops, and others may end lower. In, Ga and Zn count as bonded to O within 2.65, 2.35 and 2.5 Å, and to H within 2.45, 2.2 and 2.25. A bond to O is broken or made if it passes that by 0.15 Å on both sides. Coordinates are in Å from the O, the vacant site, the H or the middle of two H.", "film's_making": "The film is modelled by 8 cubic, periodic and stoichiometric cells of 162 atoms, with no surface and no hydrogen of their own. A learned potential cooled each from a melt, at 10 K/ps from 1,900 to 700 K, at no pressure. r²SCAN relaxed the cells to zero pressure, though a cube keeps a shear stress of about 1 GPa, and aged them: it put a vacancy (neutral, and +2) or a proton at each O, or a hydride beside each metal atom, relaxed, undid that and relaxed again, and kept any form that was over 0.04 eV lower with no O–O or metal–metal bond. A wider search can still find lower ones. A sputtered or ALD film isn't made so, and its structure may differ.", "known_errors": "At 34 sites r²SCAN's search was repeated with twice the effort and another seed. Of their 60 forms, 49 kept their energy within 0.05 eV. Seven came out lower, by up to 0.4 eV (about 30% of r²SCAN's gap), and four higher, by up to 0.75. Forms in five compositions were relaxed again in cells eight times as large, in r²SCAN at the lower cutoff and with no new search. Some bare vacancies then gave their electrons to the band, and fell by 0.4 to 1.5 eV (30% of r²SCAN's gap or more), so the small cell can hold forms that a film wouldn't. They were all three neutral ones whose filled level lay within 0.3 eV of the conduction edge, three of 13 from there to 0.7, and seven of nine at +1 within 0.6, but none of 13 deeper forms. With electrons kept at the defect, 39 levels moved by 0.05 eV (root mean square; 4% of that gap), and 81 formation energies by 0.06, but 20 others, in which more than five atoms move over 0.5 Å, by 0.18 (15%). At the same structures, 16 r²SCAN levels differed in VASP by 0.04 eV, and 40 formation energies by 0.07 (root mean squares; 3 and 5% of the gap). From each method's conduction edge, 29 levels lay on average 0.57 eV higher in r²SCAN than in the RPA with G₀W₀'s edge, and 0.40 higher in HSE06 (19 and 14% of G₀W₀'s gap). DD-PBE0's and HISS's differed from the RPA's by 2 and 5% of it (root mean squares), though their gaps are 17% wider. Where the ionised vacancy barely stays at its site, how far it settles depends on the search. ", "lab_check": "We found no measured thermodynamic level or formation energy of this defect in an amorphous film, so those and their trends with composition are unchecked. In crystalline ZnO, each method makes the vacancy deep, with no stable +1 charge, as is observed. Its filled level's depth there was 32% (1.0 eV) less than its absorption peak's energy in HSE06, which misses our bar of 0.8 eV, and 9 to 11% less in DD-PBE0 and HISS. With no bar set, 53 neutral vacancies' filled levels in amorphous InGaZnO₄ were compared with the mean optical depths of states in two sorts of transistor, which were put down to vacancies only by comparison with DFT. On average HSE06's were 17 and 31% too shallow, DD-PBE0's 36 and 13% too deep, and HISS's within 15%. HSE06's gap of amorphous InGaZnO₄ is 21% under measured ones, and DD-PBE0's and HISS's are 8 to 9% over.", "cell": {"atoms": "Ga36 Zn36 O90", "side_Å": 12.61, "film's_density_g/cm³": 5.17}, "site": "cell 1, site 110 (GaZn3), an O that was chosen at random, apart from its cell's others", "that_O_in_the_perfect_film": {"its_metals_(and_how_many_O_each_has)": "Ga at 1.89 Å (4 O), Zn at 1.94 Å (4 O), Zn at 1.97 Å (4 O), Zn at 2.05 Å (4 O)", "Bader_charge_e": -1.29, "electron's_potential_energy_over_the_mean_at_O_eV": -0.49, "atoms_within_3.5_Å_xyz": "O 0.00 0.00 0.00; Ga -0.82 1.69 -0.23; Zn 0.71 0.17 1.80; Zn 1.57 -0.49 -1.10; Zn -1.26 -1.47 -0.67; O 0.55 2.82 0.30; O 1.25 -2.40 -1.15; O -2.44 1.61 0.50; O -2.45 -1.52 0.92; O -0.78 2.28 -1.98; O 0.05 -2.66 1.62; O 1.02 -0.13 -2.95; O -1.92 -0.75 -2.37; O -0.73 -0.15 3.11; Ga -1.38 -1.80 2.47; O 3.32 -0.11 -0.60; Ga -3.34 0.07 0.60"}, "cell's_gap_eV": {"r²SCAN": 1.7, "HSE06": 2.92, "DD-PBE0": 4.19, "HISS": 3.87, "HSE06, relaxed": 2.95}, "calculated_static_permittivity_in_the_correction": 10.8, "charges": [{"charge": "+2", "starting_structures": "29, of which 4 went to another place or bonding", "film's_change": {"furthest_move": "Ga by 1.25 Å", "move_over_0.5_Å": "1 Ga, 1 Zn and 2 O", "bonds_broken": "1 Zn–O", "bonds_made": "2 Ga–O and 3 Zn–O"}, "atoms_within_3.5_Å_xyz": "Zn -0.06 1.10 1.70; O -1.82 1.19 0.68; Zn 1.80 -0.68 -1.34; Zn -1.38 -1.82 -0.92; O 0.80 -2.29 -1.18; O 0.38 2.75 0.50; O -2.23 -1.60 0.84; O 0.95 -0.02 -2.90; O 0.19 -2.65 1.66; O -0.61 -0.10 3.08; Ga -1.46 2.79 -0.09; O -1.92 -0.79 -2.41; Ga -3.18 -0.03 0.60; O -0.97 2.54 -1.83; Ga -1.24 -1.80 2.48; O 3.33 -0.17 -0.51; O 1.71 1.67 2.55", "formation_energy_eV": {"r²SCAN": 5.11, "HSE06": 5.58, "DD-PBE0": 6.79, "HISS": 6.89, "HSE06, relaxed": 5.6}, "of_which_the_images'_correction_in_r²SCAN_eV": 0.61, "a_lower_form_one_hop_away": {"hop": "the vacancy moves", "barrier_in_r²SCAN_eV": 0.85, "formation_energy_eV": {"r²SCAN": 3.41, "HSE06": 3.73, "DD-PBE0": 4.87, "HISS": 4.81, "HSE06, relaxed": 3.75}}}, {"charge": "+1", "starting_structures": "6, of which 1 gave electrons to the conduction band", "trapped_electrons": {"of_the_highest_filled_level": "Zn with 3 O has 25% (and gains 0.32 e), Zn with 4 O has 23% (and gains 0.25 e)", "closest_of_those_metals": "Zn–Zn at 2.81 Å, against 3.09 in the perfect film"}, "film's_change": {"furthest_move": "Ga by 1.24 Å", "move_over_0.5_Å": "1 Ga, 1 Zn and 2 O", "bonds_broken": "1 Zn–O", "bonds_made": "2 Ga–O and 3 Zn–O"}, "trapped_electrons'_Kohn–Sham_level_eV": {"r²SCAN": -1.1, "HSE06": -1.76, "DD-PBE0": -2.88, "HISS": -2.38, "HSE06, relaxed": -1.69}, "formation_energy_eV": {"r²SCAN": 4.86, "HSE06": 5.09, "DD-PBE0": 5.79, "HISS": 6.1, "HSE06, relaxed": 5.1}, "of_which_the_images'_correction_in_r²SCAN_eV": 0.17}, {"charge": "0", "starting_structures": "35", "trapped_electrons": {"of_the_highest_filled_level": "Zn with 3 O has 13% (and gains 0.37 e), Zn with 3 O has 11% (and gains 0.37 e), Ga with 3 O has 11% (and gains 0.55 e)", "closest_of_those_metals": "Zn–Ga at 2.56 Å, against 2.95 in the perfect film"}, "film's_change": {"furthest_move": "Ga by 0.72 Å", "move_over_0.5_Å": "1 Ga and 1 O", "bonds_broken": "1 Ga–O and 1 Zn–O", "bonds_made": "1 Ga–O and 1 Zn–O"}, "atoms_within_3.5_Å_xyz": "Zn 1.22 -0.25 -0.84; Ga -0.56 1.55 -0.17; Zn 0.70 0.23 1.63; Zn -1.44 -1.80 -0.93; O 0.70 -2.17 -1.03; O -2.27 1.57 0.39; O -2.29 -1.45 0.78; O 0.92 -0.14 -2.86; O -0.73 2.25 -1.92; O -0.70 -0.15 3.01; O 0.47 3.04 0.36; O 3.12 -0.15 -0.70; O -2.04 -0.74 -2.38; Ga -3.25 0.10 0.51; Ga -1.38 -1.81 2.40; O 0.00 -2.84 1.71; O 2.00 -0.89 2.67", "trapped_electrons'_Kohn–Sham_level_eV": {"r²SCAN": -1.54, "HSE06": -2.39, "DD-PBE0": -3.55, "HISS": -3.1, "HSE06, relaxed": -2.33}, "formation_energy_eV": {"r²SCAN": 3.85, "HSE06": 3.71, "DD-PBE0": 3.86, "HISS": 4.19, "HSE06, relaxed": 3.69}}], "level_(+2/0)_from_the_conduction_edge_eV": {"r²SCAN": -0.63, "HSE06": -0.93, "DD-PBE0": -1.46, "HISS": -1.35, "HSE06, relaxed": -0.95}, "that_level_with_the_lower_forms_one_hop_away_eV": {"r²SCAN": 0.22, "HSE06": -0.01, "DD-PBE0": -0.51, "HISS": -0.31, "HSE06, relaxed": -0.03}, "stable_charge_at_the_conduction_edge,_before_any_hop": {"r²SCAN": "0", "HSE06": "0", "DD-PBE0": "0", "HISS": "0", "HSE06, relaxed": "0"}, "those_methods_agree_on_it": true, "levels_with_every_charge_at_the_chosen_site_eV": {"(+2/+1)": {"r²SCAN": -0.25, "HSE06": -0.49, "DD-PBE0": -0.99, "HISS": -0.79, "HSE06, relaxed": -0.5}, "(+1/0)": {"r²SCAN": -1.02, "HSE06": -1.37, "DD-PBE0": -1.94, "HISS": -1.91, "HSE06, relaxed": -1.41}}, "correlation_energy_U_there,_the_second_electron's_level_less_the_first's_eV": {"r²SCAN": -0.77, "HSE06": -0.88, "DD-PBE0": -0.95, "HISS": -1.12, "HSE06, relaxed": -0.9}, "notes": ["At charge +2, the film doesn't go back once the defect is undone, but in r²SCAN stays 0.18 eV over where it began.", "In r²SCAN, the other charge is the stable one after that hop."], "note_on_the_runs": "A run of rough relaxations has up to four, with the time of all and the steps of the longest.", "run_times": ["rough r²SCAN relaxations of a search, in our DFT code, 32 runs (161 to 162 atoms): 52 to 2,837 s each on 4 vCPUs (AMD EPYC, Intel Xeon).", "relaxations with a learned potential, and not DFT, 2 runs (161 atoms): 6 to 8 s each on one shared H100.", "r²SCAN relaxation and single point, in our DFT code, 5 runs (161 to 162 atoms): 249 to 496 s each on 8 vCPUs (Intel Xeon).", "single points in HSE06, DD-PBE0, HISS, with the search for lower states, in our DFT code, 4 runs (161 to 162 atoms): 41 to 113 s each on one H100.", "HSE06 relaxation and single point, in our DFT code, 4 runs (161 to 162 atoms): 21 to 39 s each on one H100.", "the molecule O₂ in each method, in our DFT code (2 atoms): 79 s on one H200.", "r²SCAN force constants by finite differences, in our DFT code (162 atoms): 533 s on 8 vCPUs (Intel Xeon).", "single points in r²SCAN, HSE06, DD-PBE0, HISS, with the search for lower states, in our DFT code (162 atoms): 133 s on one H100.", "single points in HSE06, with the search for lower states, in our DFT code (162 atoms): 36 s on one H100."]}